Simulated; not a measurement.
{"formula": "BaGdB12", "space_group": "P4/mmm", "property": "Bader charges", "method": {"name": "r²SCAN, with Bader's analysis of the density", "program": "our DFT code", "known_error": "In our tests on over 100 crystals, our DFT code's and VASP's mean charges of an element differed by 0.01 e in the median, and by about 0.3 e at most, in perchlorates, where our DFT code's match a calculation with all the electrons."}, "notes": ["Sites are numbered by element in the order of the structure's list, and are given only where an element's atoms differ by 0.05 e or more.", "A Bader charge is not an oxidation state: in a salt it's usually smaller, and in an alloy it also counts how the atoms share the space.", "Our own script averages the atoms' charges, and gives any maximum of the density on a bond between two like atoms of a non-metal or metalloid to those atoms.", "Electrons between the atoms, as in an electride, count as an atom's unless the density has a maximum there.", "The remaining notes are on the crystal's structure and ground state.", "r²SCAN can choose the wrong magnetic order in a metal."], "values": {"mean_charges_e": {"Ba": 1.38, "Gd": 1.87, "B": -0.27}, "charges_of_unlike_sites_e": {"B1": -0.2, "B2": -0.34, "B3": -0.27}, "mean_basin_volumes_Å3": {"Ba": 21.3, "Gd": 17.1, "B": 9.0}}, "structure": {"cell": {"a": 4.176, "c": 8.364}, "sites": [["Ba", "1a", 0, 0, 0], ["Gd", "1b", 0, 0, 0.5], ["B", "2h", 0.5, 0.5, 0.1045], ["B", "2h", 0.5, 0.5, 0.4021], ["B", "8t", 0.2016, 0.5, 0.2559]], "relaxed_in": "r²SCAN", "starting_structure": "a calculated one, made by putting other elements into a structure from the Materials Project or the Crystallography Open Database and relaxing it with the learned potential PET-OMat"}, "ground_state": {"method": "r²SCAN", "program": "our DFT code", "energy_above_hull_meV_per_atom": 0, "magnetic_order": "antiferromagnetic"}, "run_times": {"this_property": ["Our DFT code, r²SCAN single point with Bader charges (28 atoms, 288 k-points, spin-polarised): 39 s on 16 vCPUs (Intel Xeon)."]}}